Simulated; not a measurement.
{"formula": "Si3N4", "space_group": "P31c", "property": "a dopant's or impurity's charge states, levels and formation energy", "of": {"defect": "interstitial H"}, "series": ["Guests between the atoms in Si3N4 (P31c)", "H between the atoms in different crystals"], "results": {"r²SCAN": {"method": {"name": "r²SCAN supercell at one k-point, searched from several starting structures in PBEsol, corrected for its size, and set against HSE06's band edges, with the energies of the states that are stable or nearly so from a larger supercell of 168 atoms", "program": "VASP 6.6.1 for the supercells and the alignment of the band edges, and our DFT code for the host's permittivities, gap in HSE06 and competing phases, with our own scripts for the search, the relaxations and the size correction", "known_error": "As it's run here, 10 levels of interstitial hydrogen were 0.07 eV from measured ones on average, or 25% of their mean depth, and mostly too deep. The tests of the method as it's run here weren't blind: the calculation, and our rules for which values count, were refined after results on those cases had been seen, though nothing was fitted to them. With earlier builds and no larger supercell, a blind test passed our mark on hydrogen in eight semiconductors, whose depths were 0.07 eV from measured ones on average (17% of the mean depth). In wide gaps hydrogen came out deep where a shallow state is also seen. Formation energies were checked only for 8 interstitial 3d metals in Si, and were 0.43 eV (16%) from measured ones on average, and mostly too low.", "formation_energies": "They are VASP's, all lowered by 0.01 eV, which is our DFT code's difference from it on single points at a charge of +1, each with its own elements. That is because VASP's PAW files here are lighter."}, "values": {"host_band_gap_in_HSE06_eV": 6.13, "stable_charges": [1, -1], "transition_levels": [{"charges": "+1/-1", "above_valence_band_eV": 3.74, "below_conduction_band_eV": 2.39}], "formation_energy_with_fermi_level_at_valence_band_top_eV": {"+1": -1.26, "0": 3.09, "-1": 6.22}, "formation_energy_with_fermi_level_in_mid_gap_eV": 1.8, "growth_for_these_energies": {"favours_the_defect": "most", "chemical_potentials_from_elements_at_0_K_eV": {"H": -0.71}, "in_equilibrium_with": ["H₂ gas at 1000 K and 1 bar"]}}, "bader_charges": {"method": "Bader's partition of r²SCAN's density in our DFT code, on VASP's structures and spins, in units of e. They are usually much smaller than formal charges.", "by_the_cell's_charge": {"+1": {"guest": 0.41, "nearest_neighbours": [{"element": "N", "count": 1, "mean_charge": -2.04, "in_the_perfect_crystal": -2.41}]}, "−1": {"guest": -0.79, "nearest_neighbours": [{"element": "Si", "count": 2, "mean_charge": 3.19, "in_the_perfect_crystal": 3.22}]}}}, "second_code": {"method": "Our DFT code repeated the stable states in r²SCAN as single points on VASP's structures and spins, with its own PAW files and its own energies of the elements. It then searched each for a lower electronic state, with the spin free and the atoms held. The structures, the band edges, any change in a larger supercell and any hydrogen-like estimate are taken from the first calculation, so those aren't checked.", "levels_above_valence_band": {"(+1/−1)": {"VASP_eV": 3.74, "dft_eV": 3.74, "difference_as_percent_of_the_gap": 0.0}}, "formation_energy_from_the_elements_in_mid_gap": {"VASP_eV": 1.1, "dft_eV": 1.09, "difference_as_percent": -0.8}, "search_by_charge": {"+1": "It found no state more than 0.05 eV lower.", "−1": "It found no state more than 0.05 eV lower."}}, "g0w0": {"method": "Our DFT code ran G₀W₀ from r²SCAN, without spin–orbit coupling, on the host's own cell, with a k-mesh of 3×2×2, and on the defect's closed shells, with the supercell's 84 sites and one k-point. A closed shell's quasiparticle gives the level with the atoms held, and our own code corrects that for the cell's size, taking its charge as a point. VASP's energy of the relaxation that follows is added where an electron leaves, and subtracted where one arrives. A level that takes several electrons at once is the mean of its steps. These levels weren't converged in the cell's size or checked against measurements, and a d or f level can depend strongly on the functional from which G₀W₀ starts.", "host's_gap_eV": 6.94, "levels": {"(+1/−1)": {"r²SCAN's_level_as_percent_of_HSE06's_gap": 61, "G₀W₀'s_level_above_its_valence_band_eV": 3.99, "as_percent_of_its_gap": 57, "steps": [{"from_charge": 1, "to_charge": 0, "G₀W₀'s_level_with_the_atoms_held_eV": 6.58, "r²SCAN's_relaxation_energy_eV": 1.73, "change_in_a_larger_supercell_eV": -0.01}, {"from_charge": -1, "to_charge": 0, "G₀W₀'s_level_with_the_atoms_held_eV": 1.19, "r²SCAN's_relaxation_energy_eV": 1.95}]}}}}, "HSE06": {"method": {"name": "HSE06 supercell at one k-point, with the atoms relaxed from where r²SCAN left them after a search in PBEsol, and corrected for its size, with r²SCAN's changes of energy in a larger supercell of 168 atoms", "program": "Our DFT code, after the semilocal runs in VASP 6.6.1, with our own scripts for the search, the relaxations and the size correction", "known_error": "As it's run here, 10 levels of interstitial hydrogen were 0.06 eV from measured ones on average, or 23% of their mean depth. The tests of the method as it's run here weren't blind: the calculation, and our rules for which values count, were refined after results on those cases had been seen, though nothing was fitted to them. With an earlier build of VASP, no larger supercell and the atoms held, a blind test passed our mark on hydrogen in eight semiconductors, whose depths were 0.09 eV from measured ones on average (20% of the mean depth). In wide gaps hydrogen came out deep where a shallow state is also seen."}, "values": {"host_band_gap_eV": 6.13, "stable_charges": [1, -1], "transition_levels": [{"charges": "+1/-1", "above_valence_band_eV": 3.69, "below_conduction_band_eV": 2.44}]}}, "DD-RSH-CAM": {"method": {"name": "DD-RSH-CAM supercell at one k-point, with the atoms relaxed from where r²SCAN left them after a search in PBEsol, and corrected for its size, with r²SCAN's changes of energy in a larger supercell of 168 atoms", "program": "Our DFT code, after the semilocal runs in VASP 6.6.1, with our own scripts for the search, the relaxations and the size correction", "known_error": "As it's run here, 10 levels of interstitial hydrogen were 0.18 eV from measured ones on average, or 67% of their mean depth, and mostly too deep. We count that as a miss. The tests of the method as it's run here weren't blind: the calculation, and our rules for which values count, were refined after results on those cases had been seen, though nothing was fitted to them. With an earlier build of VASP, no larger supercell and the atoms held, a blind test passed our mark on hydrogen in eight semiconductors, whose depths were 0.13 eV from measured ones on average (29% of the mean depth). In wide gaps hydrogen came out deep where a shallow state is also seen."}, "values": {"host_band_gap_eV": 7.26, "stable_charges": [1, -1], "transition_levels": [{"charges": "+1/-1", "above_valence_band_eV": 4.4, "below_conduction_band_eV": 2.86}]}}}, "agreement": "The functionals r²SCAN, HSE06 and DD-RSH-CAM agree that this defect can turn positive (a donor level) or negative (an acceptor level), and that it is stable at a charge of +1 and −1. A level counts here however deep it is, and needn't dope the crystal. The one level that can be compared is (+1/−1): r²SCAN, HSE06 and DD-RSH-CAM put it 61%, 60% and 61% of the way up their gaps, and differ by 1% of the gap. These results aren't independent: the hybrids start from r²SCAN's structures and spins, or from each other's, and try no other charge, and r²SCAN takes HSE06's band edges.", "formation_energy_from_the_elements_in_mid_gap": {"about": "The guest comes from its element at 0 K, and any atom that it replaces returns to its own, so no compound limits their chemical potentials. The Fermi level is in the middle of HSE06's gap, and each method has its own lowest charge there. The elements have r²SCAN's structures and magnetic orders in each method, but for weak moments and moves worth under 0.05 eV, and any change that r²SCAN found in a larger supercell is added in each. Unless it's noted otherwise, the r²SCAN and rev-vdW-DF2 values are VASP's, shifted by our DFT code's difference from it on single points in r²SCAN. The HSE06 value comes from the same code and supercells as its levels, with no dispersion forces. The rev-vdW-DF2 value comes from single points in VASP on r²SCAN's structures and spins, at each charge within 0.5 eV of the lowest in r²SCAN. HSE06's and rev-vdW-DF2's formation energies haven't been checked against measurements.", "r²SCAN": {"program": "VASP, shifted towards our DFT code", "charge": 1, "energy_eV": 1.09}, "HSE06": {"program": "our DFT code", "charge": 1, "energy_eV": 1.12, "by_charge_with_fermi_level_at_valence_band_top_eV": {"+1": -1.94, "−1": 5.43}}, "rev-vdW-DF2": {"program": "VASP, shifted towards our DFT code", "charge": 1, "energy_eV": 1.15}, "agreement": {"on_the_sign": "they agree", "spread_eV": 0.06, "spread_as_percent_of_the_mean_size": 5}}, "explaining_quantities": {"about": "These are for the first supercell, and the charges that came out stable, except those whose energy is only an estimate. Each functional relaxes from the last one's structure, and stops once it's predicted to gain under 8 meV more (16 in r²SCAN, after its first step), so distances may be a few hundredths of an Å off its own minimum, or still the last one's. One k-point can split bonds that should be equal, by as much as 6% for a soft centre in a narrow gap, and so a splitting of that size doesn't show a real distortion. A guest's move off its site may be false too. Orbitals are Kohn–Sham ones at the supercell's one k-point, which misses the band edges, and count from that functional's own valence-band top with no correction for the cell's charge, so they aren't transition levels. The nearest atoms needn't all be bonded.", "host_band_edges_on_r²SCAN's_structure_with_the_mean_potentials_aligned": {"r²SCAN": {"valence_band_top_eV": 0.0, "conduction_band_bottom_eV": 5.33}, "HSE06": {"valence_band_top_eV": -0.71, "conduction_band_bottom_eV": 5.42}}, "host_static_permittivity_in_r²SCAN_principal_values": [7.6, 7.8, 7.8], "r²SCAN": {"moments_and_shares": "within VASP's atomic spheres", "by_charge": {"+1": {"nearest_atoms_Å": {"N": [1.04], "Si": [2.32, 2.33, 2.33]}, "largest_move_of_a_host_atom_Å": 0.11, "the_cell's_moment_μB": 0, "highest_filled_orbital": {"eV": -0.12, "percent_on_the_guest": 0}, "lowest_empty_orbital": {"eV": 5.42, "percent_on_the_guest": 4}}, "-1": {"no_atom_moved_in_this_functional": true, "nearest_atoms_Å": {"Si": [1.57, 1.65], "N": [2.1, 2.13]}, "largest_move_of_a_host_atom_Å": 0.23, "the_cell's_moment_μB": 0, "highest_filled_orbital": {"eV": 0.81, "percent_on_the_guest": 27}, "lowest_empty_orbital": {"eV": 5.59, "percent_on_the_guest": 0}}}}, "HSE06": {"moments_and_shares": "Hirshfeld's and Voronoi's, in our DFT code", "by_charge": {"+1": {"nearest_atoms_Å": {"N": [1.03], "Si": [2.32, 2.32, 2.32]}, "largest_move_of_a_host_atom_Å": 0.12, "the_cell's_moment_μB": 0, "highest_filled_orbital": {"eV": -0.13, "percent_on_the_guest": 0}, "lowest_empty_orbital": {"eV": 6.25, "percent_on_the_guest": 4}}, "-1": {"nearest_atoms_Å": {"Si": [1.56, 1.66], "N": [2.09, 2.12]}, "largest_move_of_a_host_atom_Å": 0.23, "the_cell's_moment_μB": 0, "highest_filled_orbital": {"eV": 0.87, "percent_on_the_guest": 29}, "lowest_empty_orbital": {"eV": 6.4, "percent_on_the_guest": 0}}}}, "DD-RSH-CAM": {"moments_and_shares": "Hirshfeld's and Voronoi's, in our DFT code", "by_charge": {"+1": {"nearest_atoms_Å": {"N": [1.01], "Si": [2.3, 2.3, 2.3]}, "largest_move_of_a_host_atom_Å": 0.12, "the_cell's_moment_μB": 0, "highest_filled_orbital": {"eV": -0.14, "percent_on_the_guest": 0}, "lowest_empty_orbital": {"eV": 7.37, "percent_on_the_guest": 4}}, "-1": {"nearest_atoms_Å": {"Si": [1.55, 1.66], "N": [2.09, 2.12]}, "largest_move_of_a_host_atom_Å": 0.23, "the_cell's_moment_μB": 0, "highest_filled_orbital": {"eV": 0.96, "percent_on_the_guest": 30}, "lowest_empty_orbital": {"eV": 7.53, "percent_on_the_guest": 0}}}}}, "structure": {"host": {"relaxed_in": "r²SCAN", "relaxed_by": "our DFT code", "cell": {"a": 7.753, "c": 5.62}, "sites": [["Si", "6c", 0.082, 0.5124, 0], ["Si", "6c", 0.0863, 0.8328, 0.2922], ["N", "2a", 0, 0, 0.2929], ["N", "2b", "1/3", "2/3", 0.9444], ["N", "6c", 0.0034, 0.6852, 0.0387], ["N", "6c", 0.0456, 0.3902, 0.2727]], "starting_structure": "a calculated one from the Materials Project"}, "defect_in_r²SCAN": {"supercell_vectors_Å": [[3.876, -6.714, 5.62], [-7.753, 0.0, 5.62], [-3.876, -6.714, -5.62]], "the_16_nearest_atoms_from_the_guest_by_charge_Å": {"+1": [["N", 0.0, -0.01, 1.04], ["Si", -0.22, 1.78, 1.48], ["Si", 1.65, -0.7, 1.48], ["Si", -1.43, -1.09, 1.48], ["N", -1.03, 2.54, 0.18], ["N", 2.72, -0.39, 0.18], ["N", -1.69, -2.17, 0.18], ["N", 1.41, 2.24, -1.12], ["N", -2.65, 0.1, -1.12], ["N", 1.24, -2.35, -1.12], ["Si", -0.22, 2.8, -1.36], ["N", 1.42, 2.22, 1.68], ["Si", 2.54, -1.22, -1.36], ["Si", -2.32, -1.6, -1.36], ["N", -2.64, 0.11, 1.68], ["N", 1.21, -2.35, 1.68]], "-1": [["Si", -0.12, -0.97, -1.22], ["Si", -0.14, 1.03, 1.29], ["N", 1.52, 0.43, 1.39], ["N", -1.53, -0.03, 1.48], ["N", 1.47, -0.32, -1.51], ["N", -1.55, 0.04, -1.47], ["N", -0.31, -2.19, 0.01], ["N", -0.29, 2.21, -0.01], ["Si", 2.22, 0.56, -0.22], ["Si", -1.19, 1.73, -1.39], ["Si", -1.19, -1.73, 1.43], ["N", 2.4, 2.26, -0.55], ["N", -0.21, -2.04, -2.74], ["Si", 1.05, 3.28, -0.21], ["N", -0.29, 2.09, 2.74], ["Si", 2.22, -0.52, 2.61]]}}}, "notes": {"on all the methods": ["Charges from +1 to −1 were calculated, in a supercell of 84 atoms whose images lie 9.6 Å apart. There, at one mean-value k-point, away from Γ, VASP relaxed 53 defect structures with PBEsol, and then, with r²SCAN, the best at each charge that the defect held. A relaxation stops, often at its first step in the second functional, once it is predicted to gain under 4 meV more in the first or 8 meV in the second (16 after its first step), and that gain is counted. One that runs out of steps may have up to 50 meV left. The size correction (after Kumagai and Oba) uses a static permittivity of 7.6 to 7.8 by axis. Of the structures in PBEsol, 28 began from random places, at charges of +1, 0 and −1. Where PBEsol left other forms near the best there, the lowest few were relaxed in r²SCAN too. Last, four in PBEsol began from the best structure of a nearby charge. That stage, with its finds carried to nearby charges, lowered the first supercell's own state by 0.41 eV at +1. Since the first supercell's size can decide between close structures, one more of them, at a charge of −1, was relaxed in r²SCAN in a larger one too. No clearly lower state came of that.", "Only its likeliest places and some random ones were calculated, so a lower one may have been missed.", "Only the nearest neighbours are listed, so longer bonds may be left out.", "Every value leaves out spin–orbit coupling, which in r²SCAN hardly changes the host's gap.", "The host was relaxed with its symmetry kept. On a coarser k-mesh that both codes took, VASP's gap with the supercell's PAW files differs from our DFT code's in HSE06 by +0.006 eV (+0.1%), and in DD-RSH-CAM by +0.043 eV (+0.6%). The conduction-band bottom is set by our DFT code's gap, so depths below it from VASP's cells would change by as much against VASP's own.", "DD-RSH-CAM's share of exact exchange comes from the electronic permittivity in r²SCAN, and wasn't made self-consistent. Fitted to the screening in the random-phase approximation on r²SCAN's bands, its inverse range is 1.46 Å⁻¹.", "The search can still miss a lower structure. In 91 settled defects of a random sample, twelve further random starting structures at each charge that they held lowered the least energy at some Fermi level by over 0.1 eV in 11, in r²SCAN's first supercell. The median of those falls was 0.4 eV (17% of the gap), and the largest 1.9 eV. Counting unstable charges too, 27 of 424 states fell by over 0.1 eV. This record's values include no such further random structures.", "At a charge of +1, the stage with random starts replaced the search's earlier state, for a gain of under 0.5 eV. That earlier state didn't go on to any larger supercell or hybrid, where it could be the lower. ", "To scale any error here, 0.1 eV is 1.6% of this crystal's gap in HSE06. The tests and other runs of ours that the methods' notes cite mostly used earlier builds of the programs."], "on r²SCAN": ["Aligned by the mean electrostatic potential, HSE06's valence-band top lies 0.71 eV below r²SCAN's, and its conduction-band bottom 0.09 eV above r²SCAN's, whose gap is 5.33 eV with the supercell's settings. Unless it is said below, a deep level stays put while those edges move, so its depth changes by that edge's shift.", "With r²SCAN, VASP also relaxed the states that are stable or nearly so in a larger supercell, of 168 atoms whose images lie 13.4 Å apart, and corrected them likewise. That changed their energies by +0.01 eV at +1, 0.00 eV at 0 and −0.01 eV at −1. The results include those changes, while the structures are the first cell's. Any other charge takes the change of the nearest one that was repeated. Counting from the valence-band top, the first cell alone gave (+1/−1) at 3.75 eV.", "The level (+1/−1) takes more than one electron at once (negative U), and there the charge 0 lies 0.62 eV higher.", "At a charge of +1, it has 1 N at 1.04 Å. At a charge of −1, it has 2 Si at 1.57 to 1.65 Å.", "H₂ is taken as no richer than at 1000 K and 1 bar, and all else is at 0 K. With the Fermi level less than 1.26 eV above the valence-band top its energy is below zero, so it would form until it had pushed the Fermi level back.", "HSE06 often makes so wide a gap too narrow, by a few tenths of an eV or, in the widest, by over 2 eV, so levels may lie further from one edge or both than is given, and one just inside the true gap may be missed. The edges' error also passes into the formation energies of charged states, and of those with a shallow or localised carrier.", "The chemical potentials rest on energies at 0 K in r²SCAN, by our DFT code, of the elements, the host and any competing phases, each relaxed within its symmetry and searched for lower magnetic states in small cells. Those phases were picked from lists of known and predicted crystals by earlier calculations and learned potentials' estimates, so one may have been missed. Unmeasured cells that seem to be only the host with a little of the guest weren't counted."], "on HSE06": ["Our DFT code then relaxed the perfect cell and three of the defect's structures in HSE06, on the same lattice. The perfect cell's atoms moved by up to 0.01 Å, which gained 0.01 eV, and the defect's structures were given the same moves beforehand. The valence-band top and the gap of 6.13 eV are HSE06's by our DFT code for the crystal's own cell, whose atoms were relaxed likewise, but on a k-mesh and with its symmetry kept. That hardly changed the gap.", "At each structure's end our DFT code searched for a lower electronic state, with the net spin free. The atoms were held in that search, so it can miss a state that is lower only once they have moved. For the states that count it found none more than 0.03 eV lower.", "With r²SCAN, VASP also relaxed the states that are stable or nearly so in a larger supercell, of 168 atoms whose images lie 13.4 Å apart, and corrected them likewise. That changed their energies by +0.01 eV at +1, 0.00 eV at 0 and −0.01 eV at −1. HSE06 wasn't run in that cell, and its energies at those charges are given the same changes. Any other charge takes the change of the nearest one that was repeated.", "As the Fermi level rises through the gap, the defect's charge goes from +1 to −1. (+1/−1) lies 3.69 eV above the valence-band top and 2.44 eV below the conduction-band bottom. It takes more than one electron at once (negative U), and there the charge 0 lies 0.77 eV higher.", "Counting from the valence-band top, the study from r²SCAN's energies, in the same gap, has (+1/−1) at 3.74 eV.", "At a charge of +1, it has 1 N at 1.03 Å. At a charge of −1, it has 2 Si at 1.56 to 1.66 Å.", "The defect's own relaxation in HSE06 gained 0.01 eV at +1, 0.01 eV at 0 and 0.01 eV at −1.", "From H₂ gas at 1000 K and 1 bar, whatever else that would form, H⁺ costs −1.23 eV with the Fermi level at the valence-band top.", "HSE06 often makes so wide a gap too narrow, by a few tenths of an eV or, in the widest, by over 2 eV, so levels may lie further from one edge or both than is given, and one just inside the true gap may be missed."], "on DD-RSH-CAM": ["Our DFT code then relaxed the perfect cell and three of the defect's structures in DD-RSH-CAM, on the same lattice. The perfect cell's atoms moved by up to 0.02 Å, which gained 0.04 eV, and the defect's structures were given the same moves beforehand. The valence-band top and the gap of 7.26 eV are DD-RSH-CAM's by our DFT code for the crystal's own cell, whose atoms were relaxed likewise, but on a k-mesh and with its symmetry kept. That widened the gap by 0.02 eV. DD-RSH-CAM's share of exact exchange falls from 100% at short range to 25% at long range, which is the inverse of the crystal's electronic permittivity, and is half way between at 0.3 Å.", "At each structure's end our DFT code searched for a lower electronic state, with the net spin free. The atoms were held in that search, so it can miss a state that is lower only once they have moved. For the states that count it found none more than 0.03 eV lower.", "With r²SCAN, VASP also relaxed the states that are stable or nearly so in a larger supercell, of 168 atoms whose images lie 13.4 Å apart, and corrected them likewise. That changed their energies by +0.01 eV at +1, 0.00 eV at 0 and −0.01 eV at −1. DD-RSH-CAM wasn't run in that cell, and its energies at those charges are given the same changes. Any other charge takes the change of the nearest one that was repeated.", "As the Fermi level rises through the gap, the defect's charge goes from +1 to −1. (+1/−1) lies 4.40 eV above the valence-band top and 2.86 eV below the conduction-band bottom. It takes more than one electron at once (negative U), and there the charge 0 lies 0.77 eV higher.", "Counting from the valence-band top, the study from r²SCAN's energies, in HSE06's gap of 6.1 eV, has (+1/−1) at 3.74 eV. That puts (+1/−1) 2.39 eV below HSE06's conduction-band bottom.", "At a charge of +1, it has 1 N at 1.01 Å. At a charge of −1, it has 2 Si at 1.55 to 1.66 Å.", "The defect's own relaxation in DD-RSH-CAM gained 0.04 eV at +1, 0.01 eV at 0 and 0.01 eV at −1.", "From H₂ gas at 1000 K and 1 bar, whatever else that would form, H⁺ costs −1.96 eV with the Fermi level at the valence-band top."]}, "run_times": ["HSE06 single point, with a search for lower states, in our DFT code (84 atoms): 182 s on 8 vCPUs (AMD EPYC).", "HSE06 relaxation, with a search for lower states, in our DFT code (84 atoms): 9 s on one H200.", "HSE06 band edges of the host in our DFT code (28 atoms): 16 s on 16 vCPUs (AMD EPYC).", "HSE06 relaxation of the host's own cell in our DFT code (28 atoms): 45 s on 8 vCPUs (AMD EPYC).", "HSE06 band edges of the host in our DFT code (28 atoms): 135 s on 8 vCPUs (Intel Xeon).", "HSE06 relaxation, with a search for lower states, in our DFT code, 3 runs (85 atoms): 198 to 301 s each on 8 vCPUs (AMD EPYC).", "DD-RSH-CAM single point, with a search for lower states, in our DFT code (84 atoms): 237 s on 8 vCPUs (AMD EPYC).", "DD-RSH-CAM relaxation, with a search for lower states, in our DFT code (84 atoms): 12 s on one H200.", "DD-RSH-CAM band edges of the host in our DFT code (28 atoms): 34 s on 16 vCPUs (AMD EPYC).", "DD-RSH-CAM relaxation of the host's own cell in our DFT code (28 atoms): 90 s on 8 vCPUs (AMD EPYC).", "DD-RSH-CAM band edges of the host in our DFT code (28 atoms): 92 s on 8 vCPUs (AMD EPYC).", "DD-RSH-CAM relaxation, with a search for lower states, in our DFT code, 3 runs (85 atoms): 373 to 423 s each on 8 vCPUs (AMD EPYC).", "HSE06 single point of a reference in our DFT code (2 atoms): 5 s on 8 vCPUs (AMD EPYC).", "DD-RSH-CAM single point of a reference in our DFT code (2 atoms): 12 s on 8 vCPUs (Intel Xeon).", "r²SCAN single point, with a search for lower states, in our DFT code, 3 runs (84 to 85 atoms): 33 to 52 s each on 8 vCPUs (AMD EPYC).", "r²SCAN single point of a reference in our DFT code (2 atoms): 4 s on 8 vCPUs (AMD EPYC).", "G₀W₀ of the host in our DFT code (28 atoms): 11 s on 16 vCPUs (AMD EPYC).", "G₀W₀ of a doped supercell in our DFT code, 2 runs (85 atoms): 46 to 58 s each on 16 vCPUs (AMD EPYC, Intel Xeon)."]}